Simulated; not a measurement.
{"formula": "Mg14ZnCrO16", "space_group": "Pmmm", "property": "magnetic ground state among collinear orders", "method": {"name": "r²SCAN+U (U = 1 eV on Cr)", "program": "dft", "known_error": "On oxides and halides with a U in our tests, it told rightly whether a magnet has a net moment or is an antiferromagnet in 158 of 184, missed measured ordered moments by 0.3 μB on average, and gave an order to 10 of 11 that really have none. Its competing phases and elements may have used any of our builds. Put on one zero, their energies agreed within 0.13 meV per atom in nine of ten, but about one magnetic run in fifty ended in another state."}, "notes": ["The moments are spins alone, and a site's is that within a sphere whose radius is about 0.4 of its atom's shortest bond.", "A label such as O8 counts that element's sites, in the structure's order.", "In our tests on oxides, the gap in r²SCAN with a U missed measured ones by 0.5 eV on average, and was about as often too wide as too narrow."], "caution": "Some of these results are doubtful; see the notes after them.", "structure": {"cell": {"a": 4.216, "b": 8.398, "c": 8.52}, "sites": [["Mg", "1a", 0, 0, 0], ["Mg", "1c", 0, 0, 0.5], ["Mg", "2o", 0.5, 0.2499, 0], ["Mg", "2p", 0.5, 0.25, 0.5], ["Mg", "2s", 0.5, 0, 0.2497], ["Mg", "2t", 0.5, 0.5, 0.2459], ["Mg", "4u", 0, 0.2507, 0.2472], ["Zn", "1e", 0, 0.5, 0], ["Cr", "1g", 0, 0.5, 0.5], ["O", "1b", 0.5, 0, 0], ["O", "1d", 0.5, 0, 0.5], ["O", "1f", 0.5, 0.5, 0], ["O", "1h", 0.5, 0.5, 0.5], ["O", "2m", 0, 0.2424, 0], ["O", "2n", 0, 0.2516, 0.5], ["O", "2q", 0, 0, 0.2523], ["O", "2r", 0, 0.5, 0.2383], ["O", "4v", 0.5, 0.2505, 0.2505]], "relaxed_in": "r²SCAN+U (U = 1 eV on Cr)", "starting_structure": "a calculated one from the Materials Project"}, "values": {"magnetic_order": "ferromagnetic", "kind_of_order_is_decided_in_this_method": false, "net_moment_μB_per_formula_unit": 4.0, "magnetisation_T": 0.15, "site_moments_μB": {"Cr": 3.16, "O8": 0.04}, "list_of_orders": [{"order": "spins opposed in none of the Cr–Cr pairs at 4.22 Å, none at 8.40 Å and all at 8.52 Å", "energy_meV_per_magnetic_atom": -0.1}, {"order": "spins opposed in none of the Cr–Cr pairs at 4.22 Å, all at 8.40 Å and none at 8.52 Å", "energy_meV_per_magnetic_atom": -0.1}, {"order": "spins opposed in none of the Cr–Cr pairs at 4.22 Å, all at 8.40 Å and all at 8.52 Å", "energy_meV_per_magnetic_atom": -0.1}, {"order": "parallel spins", "energy_meV_per_magnetic_atom": 0}, {"order": "spins opposed in all of the Cr–Cr pairs at 4.22 Å, none at 8.40 Å and none at 8.52 Å", "energy_meV_per_magnetic_atom": 1.1}]}, "ground_state": {"method": "r²SCAN+U", "program": "dft", "energy_above_hull_meV_per_atom": 55}, "notes_on_the_results": {"notes": ["By their coarse meshes of k-points, the list's energies can be several meV off.", "The magnetic order is undecided, since the lowest states are too close to rank with confidence. One of them has opposed spins and no net moment, and the values are for another. The pairs that O bridges at over 140° are Cr–O–Cr at 4.22 Å (180°).", "No state is clearly lower than this one, of those found from eight collinear starts. The list's distances and energies, per Cr, are from rougher runs with fewer k-points, on the structure relaxed from parallel spins. With the full k-points, and relaxed only where that promised a gain, the best other state lies 0.1 meV per Cr lower. That is so slight that parallel spins are shown by convention. The gap depends on the order: in r²SCAN+U and on the same k-points, another state, with opposed spins and no net moment, has a gap that is 0.15 eV wider. In the rougher runs, an opposed order at +1.1 meV per Cr has a gap in r²SCAN+U that is 0.80 eV wider than parallel spins'. The list leaves out further states, from +1.1 up.", "The electrons with a U may settle in several states, and this is the lowest that a search found in this cell."]}}